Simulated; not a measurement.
{"formula": "C6H7CdI2NO", "space_group": "P-1", "property": "effective masses", "method": {"name": "r²SCAN+rVV10 without spin–orbit coupling or phonons, as the bare bands' conductivity masses, averaged over each edge's carriers at 300 K", "program": "The DFT code and BoltzTraP2 26.3.1"}, "notes": ["A carrier's mass is the harmonic mean over directions.", "The distance to the next band is the least at one k-point, among the states within 0.1 eV of the edge.", "Spin–orbit coupling on its heavy atoms can change the masses markedly.", "Coordinates of k are in the reciprocal axes of the conventional cell.", "The remaining notes are on the crystal's structure and ground state.", "The gap in r²SCAN+rVV10 is typically 20 to 30% too narrow, by our tests.", "With spin–orbit coupling a gap in r²SCAN+rVV10 is usually too narrow, so it needn't be nearer the real one than the gap without."], "caution": "Some of these results are doubtful; see the notes after them.", "structure": {"cell": {"a": 6.904, "b": 8.358, "c": 9.89, "alpha": 104.16, "beta": 96.58, "gamma": 102.86}, "sites": [["N", "2i", 0.1543, 0.2837, 0.203], ["H", "2i", 0.1446, 0.1768, 0.3695], ["H", "2i", 0.1655, 0.3989, 0.0408], ["H", "2i", 0.2412, 0.8519, 0.4837], ["H", "2i", 0.2579, 0.4628, 0.5518], ["H", "2i", 0.2824, 0.6933, 0.2077], ["H", "2i", 0.3716, 0.7724, 0.6067], ["H", "2i", 0.4929, 0.8465, 0.4759], ["Cd", "2i", 0.2462, 0.038, 0.9258], ["C", "2i", 0.1781, 0.2969, 0.3428], ["C", "2i", 0.1897, 0.4236, 0.1549], ["C", "2i", 0.24, 0.456, 0.44], ["C", "2i", 0.2535, 0.5837, 0.2494], ["C", "2i", 0.2805, 0.6041, 0.3953], ["C", "2i", 0.3505, 0.7777, 0.4972], ["O", "2i", 0.0929, 0.1287, 0.1111], ["I", "2i", 0.1722, 0.1853, 0.7132], ["I", "2i", 0.3657, 0.7324, 0.9056]], "relaxed_in": "r²SCAN+rVV10", "starting_structure": "a measured one from the Crystallography Open Database"}, "values": {"electron_mass_mₑ": 3.9, "electron_masses_by_direction_mₑ": {"at 15° from [1−1−1]": 2.7, "at 22° from the normal to the bc plane": 3.1, "at 8° from [01−1]": 13}, "electron_density_of_states_mass_mₑ": 4.6, "effective_density_of_conduction_states_at_300_K_per_cm3": 2.4e+20, "conduction_bottom_at": "zone-boundary point k = (0.5, −0.5, 0.5)", "distance_to_the_next_conduction_band_eV": 0.14, "hole_mass_mₑ": 2.1, "hole_masses_by_direction_mₑ": {"at 22° from the normal to the ac plane": 0.84, "at 8° from [1−11]": 5.5, "at 16° from [10−1]": 40}, "hole_density_of_states_mass_mₑ": 4.5, "effective_density_of_valence_states_at_300_K_per_cm3": 2.4e+20, "valence_top_at": "zone-boundary point k = (0.5, 0, −0.5)", "distance_to_the_next_valence_band_eV": 0.11}, "ground_state": {"method": "r²SCAN+rVV10", "program": "dft", "energy_above_hull_meV_per_atom": 239, "magnetic_order": "none"}, "notes_on_the_results": {"on_the_method": {"known_error": "We have no test on bands as narrow as its electrons', whose masses depend strongly on the functional, and whose real carriers often hop as small polarons, while in our tests the holes' masses of nine semiconductors were 13% off HSE06's."}}, "run_times": {"this_property": ["r²SCAN+rVV10 single point with band energies, 5 runs (36 atoms, 24 k-points): from 16 s (bands at 58 k-points) to 47 s (bands at 320 k-points) on 16 vCPUs (AMD EPYC), summing to 2.9 min.", "BoltzTraP2, band interpolation and Boltzmann transport (36 atoms, 6 bands, 575 irreducible k-points): 6 s on 4 vCPUs (AMD EPYC).", "Together these used 46 vCPU-minutes."]}}